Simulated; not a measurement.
{"formula": "Ta2CoB2", "space_group": "P4/mbm", "property": "Bader charges", "method": {"name": "r²SCAN, with Bader's analysis of the density", "program": "our DFT code", "known_error": "In our tests on over 100 crystals, our DFT code's and VASP's mean charges of an element differed by 0.01 e in the median, and by about 0.3 e at most, in perchlorates, where our DFT code's match a calculation with all the electrons."}, "notes": ["A Bader charge is not an oxidation state: in a salt it's usually smaller, and in an alloy it also counts how the atoms share the space.", "Our own script averages the atoms' charges, and gives any maximum of the density on a bond between two like atoms of a non-metal or metalloid to those atoms.", "Electrons between the atoms, as in an electride, count as an atom's unless the density has a maximum there.", "The values leave out spin–orbit coupling.", "The remaining notes are on the crystal's structure and ground state.", "r²SCAN puts the magnetic metals Cr, Fe and Co too low in energy beside many of their compounds, so one that has been made can seem unstable, most of all where that element is among its competing phases.", "r²SCAN can give a metal moments that are too large, or that the real one lacks, and can choose the wrong order."], "caution": "The crystal's structure or ground state is in some doubt; see the notes after the results.", "structure": {"cell": {"a": 5.815, "c": 3.302}, "sites": [["Ta", "4g", 0.1813, 0.6813, 0], ["Co", "2b", 0, 0, 0.5], ["B", "4h", 0.3908, 0.8908, 0.5]], "relaxed_in": "r²SCAN", "starting_structure": "a calculated one from the Alexandria database"}, "values": {"mean_charges_e": {"Ta": 1.4, "Co": -0.25, "B": -1.27}, "mean_basin_volumes_Å3": {"Ta": 12.2, "Co": 11.6, "B": 9.9}}, "ground_state": {"method": "r²SCAN", "program": "our DFT code", "energy_above_hull_meV_per_atom": 18, "magnetic_order": "antiferromagnetic", "kind_of_order_is_decided_in_this_method": false}, "notes_on_the_results": {"notes": ["The remaining notes are on the crystal's structure and ground state.", "The magnetic order is undecided, since the lowest states are too close to rank with confidence."]}, "run_times": {"this_property": ["Our DFT code, r²SCAN single point with Bader charges (20 atoms, 360 k-points, spin-polarised): 61 s on 16 vCPUs (Intel Xeon)."]}}